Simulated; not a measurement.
{"film": "amorphous In–Ga–Zn oxide (In:Ga:Zn = 1:4:1)", "defect": "one H in an oxygen vacancy", "method": "Plane-wave PAW DFT in VASP 6.6.1, with the potentials In_d, Ga_d_GW, Zn, O and H, at 450 eV, in a periodic amorphous cell of about 72 metal atoms, made self-consistent at the one k-point (¼, ¼, ¼). Each run begins with a rough one in PBEsol, which in a charged cell gives a BRMIX warning, as it starts from neutral atoms. Every run is a single point at a structure that r²SCAN relaxed in our DFT code, in a cell that a learned potential had quenched. A defect's structure is a minimum from a search about one site. It needn't be the lowest there, nor its charge the stable one. The cell has one defect for about 100 O, and a uniform background cancels any charge. Its O are matched to the perfect film's by the least movement, which also names any vacant site, and a distance from the defect is from the nearest of that site and its H. r²SCAN and LAK are meta-GGAs, and HSE06 is a screened hybrid. A hyperfine coupling, as ESR or ENDOR sees it, is between the cell's one unpaired electron and a nucleus, with the atoms at rest, scalar relativity and no spin–orbit coupling. It has an isotropic (Fermi contact) part and a dipolar one, and its principal values include both. The core's polarisation is included for O, and left out for the metals. The nuclear g-factors are 5.586 for ¹H, −0.758 for ¹⁷O, 1.231 for ¹¹⁵In, 1.344 for ⁶⁹Ga and 0.350 for ⁶⁷Zn, from PySCF's table. An atom's spin is that within its own sphere, so the atoms' spins add up to less than one, and H's small sphere holds only about 37% of a neutral H atom's. The spread is the share of the atoms over which the spin lies, by the participation ratio of their spins' sizes. The pattern's standard deviation is that in field of all the ESR lines together, resolved splittings included, from the couplings of all the cell's In, Ga and H, taken as those isotopes, over all directions, at a g of 2 and in a much greater field. It isn't one line's width, and where one nucleus gives most of it, ESR may see separate lines. In, Ga and Zn count as bonded to O within 2.65, 2.35 and 2.5 Å, and to H within 2.45, 2.2 and 2.25, and H to O within 1.3.", "film's_making": "The film is modelled by 8 cubic, periodic and stoichiometric cells of 174 atoms, with no surface and no hydrogen of their own. A learned potential cooled each from a melt, at 10 K/ps from 1,900 to 700 K, at no pressure. r²SCAN relaxed the cells to zero pressure, though a cube keeps a shear stress of about 1 GPa, and aged them: it put a vacancy (neutral, and +2) or a proton at each O, or a hydride beside each metal atom, relaxed, undid that and relaxed again, and kept any form that was over 0.04 eV lower with no O–O or metal–metal bond. A wider search can still find lower ones. A sputtered or ALD film isn't made so, and its structure may differ.", "known_errors": "Such a form is almost never the stable one, and many sites have none. Of about 2,100, 99% lay over the mean of the two neighbouring charges in HSE06, and a neutral H atom by 1.7 to 3.2 eV. In eight small radicals in r²SCAN, each element's largest principal values were on average within 3% of those of PySCF with all electrons. In another, whose spin lies in a p orbital of O, r²SCAN's isotropic part there was 50% too large, and HSE06's 4%. At a Zn with spin in its d shell, the core's term that is left out can exceed the isotropic coupling. In six defects' cells in r²SCAN, four k-points moved the largest isotropic coupling by at most 3%, though in three the gap closed, so a larger cell, which wasn't tried, might not hold the electron so. LAK's and HSE06's values are at r²SCAN's structure, and would differ at their own. No second code has repeated a film.", "lab_check": "Against the largest principal values at ten nuclei, of interstitial Zn in ZnSe, H in CaF₂, muonium in MgO and the radicals ZnH, GaO and InO, HSE06's median miss was 5%, with eight within 30%, which passes our bars of 15% and three quarters. r²SCAN's was 5%, and LAK's 6%. But the only Ga and In among them, in GaO and InO, were 46 and 68% too small in HSE06, 30 and 44% in r²SCAN, and 10 and 12% in LAK. We found no measured coupling of a vacancy, or in a film.", "series": "Hyperfine couplings: single H atoms in oxygen vacancies in amorphous In–Ga–Zn oxide (In:Ga:Zn = 1:4:1)", "cell": {"name": "cell 6, site 145", "atoms_with_no_defect": "In12 Ga48 Zn12 O102", "side_Å": 13.08, "film's_density_g/cm³": 5.53}, "charge": "0", "hydrogen_is": "H on metal", "metals_about_the_vacant_site_in_the_perfect_film": "Ga3", "electrons": "one more than O²⁻, OH⁻, H⁻ and H₂ need", "spin's_spread": {"r²SCAN": 0.03, "LAK": 0.032, "HSE06": 0.029}, "atom_with_the_most_spin_in_its_sphere": {"r²SCAN": "H 173", "LAK": "Ga 35", "HSE06": "Ga 35"}, "nuclei,_which_are_any_H_and_the_atoms_with_the_most_spin_or_contact_density": [{"nucleus": "¹H of atom 173", "neighbours_(and_how_many_O_each_metal_has)": "Ga at 1.67 Å (3 O), Ga at 2.16 Å (3 O); nearest O at 2.35 and 2.43 Å", "spin_in_s,_p_and_d": {"r²SCAN": "0.162 0.000 0.000", "LAK": "0.152 0.000 0.000", "HSE06": "0.154 0.000 0.000"}, "isotropic_coupling_MHz": {"r²SCAN": 635, "LAK": 593, "HSE06": 592}, "principal_values_MHz": {"r²SCAN": [629, 633, 642], "LAK": [587, 591, 600], "HSE06": [587, 590, 599]}}, {"nucleus": "⁶⁹Ga of atom 35", "neighbours": "O at 1.88, 1.90 and 1.98 Å; H at 2.16 Å; nearest metal Ga at 2.64 Å", "from_the_defect_Å": 1.57, "in_the_perfect_film": "O at 1.80, 1.85, 1.88 and 1.98 Å; nearest metal Ga at 2.89 Å", "moved_from_there_Å": 0.35, "spin_in_s,_p_and_d": {"r²SCAN": "0.083 0.068 0.007", "LAK": "0.086 0.070 0.006", "HSE06": "0.086 0.071 0.009"}, "isotropic_coupling_MHz": {"r²SCAN": 1616, "LAK": 1700, "HSE06": 1658}, "principal_values_MHz": {"r²SCAN": [1566, 1573, 1708], "LAK": [1646, 1655, 1800], "HSE06": [1608, 1614, 1753]}}, {"nucleus": "⁶⁹Ga of atom 42", "neighbours": "O at 1.91, 1.96 and 1.96 Å; H at 1.67 Å; nearest metal Ga at 2.64 Å", "from_the_defect_Å": 1.67, "in_the_perfect_film": "O at 1.82, 1.85, 1.88 and 1.88 Å; nearest metal Zn at 2.81 Å", "moved_from_there_Å": 0.3, "spin_in_s,_p_and_d": {"r²SCAN": "-0.006 0.077 0.024", "LAK": "-0.007 0.073 0.024", "HSE06": "-0.006 0.082 0.024"}, "isotropic_coupling_MHz": {"r²SCAN": -147, "LAK": -185, "HSE06": -172}, "principal_values_MHz": {"r²SCAN": [-32, -205, -206], "LAK": [-67, -243, -244], "HSE06": [-55, -229, -231]}}, {"nucleus": "¹⁷O of atom 95", "neighbours_(and_how_many_O_each_metal_has)": "Ga at 1.84 Å (4 O), Ga at 1.88 Å (3 O), Ga at 2.12 Å (5 O)", "from_the_defect_Å": 2.75, "in_the_perfect_film": "Ga at 1.83 Å (4 O), Ga at 1.85 Å (4 O), Ga at 2.11 Å (5 O)", "moved_from_there_Å": 0.26, "spin_in_s,_p_and_d": {"r²SCAN": "0.004 0.049 0.000", "LAK": "0.004 0.052 0.000", "HSE06": "0.004 0.047 0.000"}, "isotropic_coupling_MHz": {"r²SCAN": -32.9, "LAK": -35.3, "HSE06": -30.3}, "principal_values_MHz": {"r²SCAN": [-22.9, -23.1, -52.6], "LAK": [-25.3, -25.6, -55.0], "HSE06": [-20.5, -20.8, -49.5]}}, {"nucleus": "¹⁷O of atom 106", "neighbours_(and_how_many_O_each_metal_has)": "Ga at 1.91 Å (3 O), In at 2.10 Å (5 O), In at 2.14 Å (6 O)", "from_the_defect_Å": 2.6, "in_the_perfect_film": "Ga at 1.85 Å (4 O), In at 2.11 Å (5 O), In at 2.19 Å (6 O)", "moved_from_there_Å": 0.13, "spin_in_s,_p_and_d": {"r²SCAN": "0.000 0.018 0.000", "LAK": "0.000 0.018 0.000", "HSE06": "0.000 0.016 0.000"}, "isotropic_coupling_MHz": {"r²SCAN": 2.3, "LAK": -0.1, "HSE06": 4.7}, "principal_values_MHz": {"r²SCAN": [6.2, -7.2, 8.0], "LAK": [3.6, 5.0, -8.8], "HSE06": [-4.5, 8.2, 10.4]}}, {"nucleus": "¹¹⁵In of atom 7", "neighbours": "O at 2.07, 2.10, 2.12, 2.13 and 2.14 Å; nearest metal Ga at 3.30 Å", "from_the_defect_Å": 3.12, "in_the_perfect_film": "O at 2.07, 2.11, 2.11, 2.13 and 2.14 Å; nearest metal Ga at 3.28 Å", "moved_from_there_Å": 0.04, "spin_in_s,_p_and_d": {"r²SCAN": "-0.001 0.000 0.001", "LAK": "-0.001 0.000 0.001", "HSE06": "-0.001 0.000 0.001"}, "isotropic_coupling_MHz": {"r²SCAN": -19.0, "LAK": -16.5, "HSE06": -21.6}, "principal_values_MHz": {"r²SCAN": [-16.3, -20.1, -20.7], "LAK": [-13.8, -17.4, -18.2], "HSE06": [-18.9, -22.7, -23.3]}}, {"nucleus": "¹¹⁵In of atom 0", "neighbours": "O at 2.04, 2.07, 2.08 and 2.08 Å; nearest metal Ga at 3.37 Å", "from_the_defect_Å": 4.01, "in_the_perfect_film": "O at 2.02, 2.06, 2.07 and 2.08 Å; nearest metal Ga at 3.32 Å", "moved_from_there_Å": 0.09, "spin_in_s,_p_and_d": {"r²SCAN": "0.000 0.000 0.000", "LAK": "0.000 0.000 0.000", "HSE06": "0.000 0.000 0.000"}, "isotropic_coupling_MHz": {"r²SCAN": 15.5, "LAK": 10.0, "HSE06": 11.4}, "principal_values_MHz": {"r²SCAN": [15.2, 15.4, 15.8], "LAK": [9.8, 10.0, 10.3], "HSE06": [11.1, 11.3, 11.7]}}], "ESR_pattern's_standard_deviation_mT": {"whole": {"r²SCAN": 66.0, "LAK": 69.3, "HSE06": 67.6}, "without_the_nucleus_that_adds_most": {"r²SCAN": 13.5, "LAK": 13.5, "HSE06": 13.3}}, "run_times": ["r²SCAN single point with spin, and hyperfine couplings, in VASP (174 atoms): 1,462 s on 16 vCPUs (Intel Xeon).", "LAK single point with spin, and hyperfine couplings, in VASP (174 atoms): 1,915 s on 16 vCPUs (AMD EPYC).", "HSE06 single point with spin, and hyperfine couplings, in VASP (174 atoms): 4,566 s on 32 vCPUs (AMD EPYC)."]}